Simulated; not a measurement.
{"formula": "Sc3NiPd2Sn3", "space_group": "P-62m", "property": "Bader charges", "method": {"name": "r²SCAN, with Bader's analysis of the density", "program": "our DFT code", "known_error": "In our tests on over 100 crystals, our DFT code's and VASP's mean charges of an element differed by 0.01 e in the median, and by about 0.3 e at most, in perchlorates, where our DFT code's match a calculation with all the electrons."}, "notes": ["A Bader charge is not an oxidation state: in a salt it's usually smaller, and in an alloy it also counts how the atoms share the space.", "Our own script averages the atoms' charges, and gives any maximum of the density on a bond between two like atoms of a non-metal or metalloid to those atoms.", "Electrons between the atoms, as in an electride, count as an atom's unless the density has a maximum there.", "The values leave out spin–orbit coupling."], "structure": {"cell": {"a": 7.412, "c": 3.536}, "sites": [["Sc", "3f", 0.3911, 0, 0], ["Ni", "1a", 0, 0, 0], ["Pd", "2d", "1/3", "2/3", 0.5], ["Sn", "3g", 0.7374, 0, 0.5]], "relaxed_in": "r²SCAN", "starting_structure": "a calculated one from the Open Quantum Materials Database"}, "values": {"mean_charges_e": {"Sc": 1.58, "Ni": -0.84, "Pd": -1.47, "Sn": -0.32}, "mean_basin_volumes_Å3": {"Sc": 11.4, "Ni": 15.7, "Pd": 24.3, "Sn": 23.2}}, "ground_state": {"method": "r²SCAN", "program": "our DFT code", "energy_above_hull_meV_per_atom": 0, "magnetic_order": "none"}, "run_times": {"this_property": ["Our DFT code, r²SCAN single point with Bader charges (9 atoms, 686 k-points): 44 s on 4 vCPUs (AMD EPYC)."]}}